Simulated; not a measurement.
{"series": "A radical breaks one of a surface atom's bonds (the etchant: H; the surface: Si₀.₅Ge₀.₅(100)-(2×1), with one F on each dimer atom; the site: 2; the atom's end groups at first: F; the atom that the radical attacks: the reacting one; the kind of bond: one to the solid; the earlier steps' gas: F₂)", "what_changes": "the number of earlier steps on that atom, and where an atom has unlike bonds the one that breaks", "about": "These values are gathered from the members' own records, and the series may have further members that aren't given here. A pair of members is compared in the methods that have both. The methods disagree on it if two put it in opposite orders, each by more than any stated margin, and it's otherwise too close to tell if one is within that margin. Signs are counted likewise. A percentage is null where the mean size is within the margin. Agreement between methods doesn't show that they're right.", "quantities": [{"quantity": "the largest rise on the whole way from the reactants to the products, any desorption included, in eV", "methods_and_checks": ["Plane-wave PAW DFT on slabs in VASP 6.6.1, with no zero-point terms. A learned potential proposed the structures, r²SCAN+rVV10 converged them, and any other method is a single point on those. For five abstractions of H from silanes and germane by H or Br atoms in the gas, whose measured activation energies are 0.03 to 0.22 eV, r²SCAN+rVV10 and HSE06-D3(BJ) gave no barrier, and CCSD(T) on r²SCAN+rVV10's paths was 67% too low, so all missed our mark. The highest step of one atom's removal didn't predict the measured activation energies of eight whole etches of Si and SiO₂, and missed our mark. Three of those, all by halogens or their atoms, had a stage for which no path to a stable product was found, and the other five were off by 0.8 eV on average (about 80%). These checks, and any counts of repeated searches, are from calculations in our DFT code, another code. The quickest 26 of 28 steps that were searched afresh in both codes had the same sort of outcome, though in one a search found only a part of the path. Their r²SCAN+rVV10 barriers and other energies differed by a mean 0.018 eV (under 2%), and by at most 0.05 eV but for two reaction energies (0.13 and 0.28 eV), whose searches probably found different products. The other 2 weren't compared. RPBE has no dispersion term, so can put a state that dispersion binds, as it does a large adsorbed molecule, far too high. The methods' agreement is therefore also counted without it. A value “on a cluster” is a hybrid's on the slab, corrected to the named method on a cluster that is cut from it, and so isn't independent of that hybrid's."], "members": [{"member": "0, (*Ge)(*GeF)(*Si)SiF, bond to *Ge (a back bond)", "note": "No saddle was found. Its own record lists a doubt. A search for the etchant's first reaction there has a record of its own. Its path was found by leading the etchant in along one line, and a free one may react elsewhere first.", "r²SCAN+rVV10": 0.0}, {"member": "0, (*Ge)(*GeF)(*Si)SiF, bond to *Si (a back bond)", "note": "No saddle was found. Its own record lists a doubt. A search for the etchant's first reaction there has a record of its own. Its path was found by leading the etchant in along one line, and a free one may react elsewhere first.", "r²SCAN+rVV10": 0.0}, {"member": "1, (*Ge)(*Si)SiF₂, bond to *Si (a back bond)", "note": "No saddle was found. Its own record lists a doubt. Its path was found by leading the etchant in along one line, and a free one may react elsewhere first.", "r²SCAN+rVV10": 0.0}]}, {"quantity": "the reaction energy, in eV", "methods_and_checks": ["Plane-wave PAW DFT on slabs in VASP 6.6.1, with no zero-point terms. A learned potential proposed the structures, r²SCAN+rVV10 converged them, and any other method is a single point on those. For five abstractions of H from silanes and germane by H or Br atoms in the gas, whose measured activation energies are 0.03 to 0.22 eV, r²SCAN+rVV10 and HSE06-D3(BJ) gave no barrier, and CCSD(T) on r²SCAN+rVV10's paths was 67% too low, so all missed our mark. The highest step of one atom's removal didn't predict the measured activation energies of eight whole etches of Si and SiO₂, and missed our mark. Three of those, all by halogens or their atoms, had a stage for which no path to a stable product was found, and the other five were off by 0.8 eV on average (about 80%). These checks, and any counts of repeated searches, are from calculations in our DFT code, another code. The quickest 26 of 28 steps that were searched afresh in both codes had the same sort of outcome, though in one a search found only a part of the path. Their r²SCAN+rVV10 barriers and other energies differed by a mean 0.018 eV (under 2%), and by at most 0.05 eV but for two reaction energies (0.13 and 0.28 eV), whose searches probably found different products. The other 2 weren't compared. RPBE has no dispersion term, so can put a state that dispersion binds, as it does a large adsorbed molecule, far too high. The methods' agreement is therefore also counted without it. A value “on a cluster” is a hybrid's on the slab, corrected to the named method on a cluster that is cut from it, and so isn't independent of that hybrid's."], "members": [{"member": "0, (*Ge)(*GeF)(*Si)SiF, bond to *Ge (a back bond)", "note": "Its own record lists a doubt. A search for the etchant's first reaction there has a record of its own.", "r²SCAN+rVV10": -1.29, "HSE06-D3(BJ)": -1.13, "rev-vdW-DF2": -1.38, "RPBE": -1.1, "ωB97M-V on a cluster": -1.25}, {"member": "0, (*Ge)(*GeF)(*Si)SiF, bond to *Si (a back bond)", "note": "Its own record lists a doubt. A search for the etchant's first reaction there has a record of its own. It's to the lowest product found. The path's own is -1.16 eV in r²SCAN+rVV10.", "r²SCAN+rVV10": -1.22, "HSE06-D3(BJ)": -1.1, "rev-vdW-DF2": -1.33, "RPBE": -1.08}, {"member": "1, (*Ge)(*Si)SiF₂, bond to *Si (a back bond)", "note": "Its own record lists a doubt.", "r²SCAN+rVV10": -1.36, "HSE06-D3(BJ)": -1.26, "rev-vdW-DF2": -1.47, "RPBE": -1.32, "ωB97M-V on a cluster": -1.35}], "agreement": {"margin": 0.03, "all methods but RPBE and ωB97M-V on a cluster": {"on_each_member's_sign": {"agree": 3, "disagree": 0}, "on_each_pair's_order": {"agree": 2, "disagree": 0, "too_close_to_tell": 1}}, "all methods": {"on_each_member's_sign": {"agree": 3, "disagree": 0}, "on_each_pair's_order": {"agree": 2, "disagree": 0, "too_close_to_tell": 1}}, "HSE06-D3(BJ) against r²SCAN+rVV10": {"on_each_member's_sign": {"agree": 3, "disagree": 0}, "on_each_pair's_order": {"agree": 2, "disagree": 0, "too_close_to_tell": 1}, "mean_difference": 0.127, "mean_absolute_difference_as_percent_of_the_mean_size": 9.8, "mean_absolute_difference_in_changes_between_members_as_percent_of_their_mean_size": 42.9}, "rev-vdW-DF2 against r²SCAN+rVV10": {"on_each_member's_sign": {"agree": 3, "disagree": 0}, "on_each_pair's_order": {"agree": 3, "disagree": 0}, "mean_difference": -0.103, "mean_absolute_difference_as_percent_of_the_mean_size": 8.0, "mean_absolute_difference_in_changes_between_members_as_percent_of_their_mean_size": 14.3}, "RPBE against r²SCAN+rVV10": {"on_each_member's_sign": {"agree": 3, "disagree": 0}, "on_each_pair's_order": {"agree": 2, "disagree": 0, "too_close_to_tell": 1}, "mean_difference": 0.123, "mean_absolute_difference_as_percent_of_the_mean_size": 9.6, "mean_absolute_difference_in_changes_between_members_as_percent_of_their_mean_size": 107.1}, "ωB97M-V on a cluster against r²SCAN+rVV10": {"on_each_member's_sign": {"agree": 2, "disagree": 0}, "on_each_pair's_order": {"agree": 1, "disagree": 0}, "mean_difference": 0.025, "mean_absolute_difference_as_percent_of_the_mean_size": 1.9, "mean_absolute_difference_in_changes_between_members_as_percent_of_their_mean_size": 42.9}}}]}